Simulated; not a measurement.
{"formula": "BaLaZn2Ge2", "space_group": "P-3m1", "property": "orbital make-up of the electronic states", "method": {"name": "r²SCAN, with Löwdin's projections of the states", "program": "our DFT code", "known_error": "In our tests on 61 crystals, our DFT code and VASP agreed within 0.05 eV on a centre and 1 point on a share nine times in ten, but another choice of orbitals often changes a share by 10 to 60% of itself, and typically moves a centre by 0.1 eV, or by 0.3 for an early metal's d and 0.7 for a metal's p."}, "notes": ["Our DFT code projects the states on free atoms' orbitals, made orthogonal by Löwdin's method, and our own script averages over energy, so counts and shares are approximate.", "A shell's centre is the mean energy of the middle 80% of its filled states, over all its element's atoms, and its marks are the means around their 10% and 90% points. Its count includes its share of the bonds, so a formally empty shell has one too.", "In our tests against measurement (in arXiv:1505.05245 and arXiv:2007.11150), r²SCAN put the d states of Zn and Cd 1.6 to 3.2 eV too high.", "Energies are from the Fermi level, and states are counted down to −12 eV, or −17 for Ba 5p, La 5d, Zn 3d, Ge 4s and Ge 4p. A shell may have gaps between its marks, so its centre is a mean and needn't be a level. Weight in a distant band can pull a mark far out, and the centre too.", "Densities of states are of both spins, and are converged to about 5%, except beside narrow peaks and in dips. Those at the Fermi level are averaged over about 0.1 eV, so beside a steep edge they take in its tail.", "The rest of the states lies in shells that aren't named, such as most elements' outer s, or in no orbital, as between the atoms. Most metals' empty p shells aren't projected on, so their neighbours' counts and shares take in part of that weight.", "The empty d shell of Ba is projected on for the shares, and not for the counts.", "The d shells of Ba and La are wide enough to take in part of the neighbours' states, so their weight in the filled states and at the Fermi level can be too high.", "The f shell of La is empty in the free atom, so its count is mixed in from other states, and its weight in the filled states and at the Fermi level depends much on the projection.", "These states are calculated without spin–orbit coupling, which would split Ba 5p."], "structure": {"cell": {"a": 4.331, "c": 9.343}, "sites": [["Ba", "1a", 0, 0, 0], ["La", "1b", 0, 0, 0.5], ["Zn", "2d", "1/3", "2/3", 0.2772], ["Ge", "2d", "1/3", "2/3", 0.7309]], "relaxed_in": "r²SCAN", "starting_structure": "a calculated one from the Alexandria database"}, "values": {"filled_shells": {"Ba 5p": {"electrons_per_atom": 6.0, "centre_eV": -13.95, "lower_mark_eV": -14.2, "upper_mark_eV": -13.6}, "La 5d": {"electrons_per_atom": 2.3, "centre_eV": -2.21, "lower_mark_eV": -7.4, "upper_mark_eV": -0.2}, "La 4f": {"electrons_per_atom": 0.2, "centre_eV": -1.68, "lower_mark_eV": -5.4, "upper_mark_eV": -0.3}, "Zn 3d": {"electrons_per_atom": 9.9, "centre_eV": -7.54, "lower_mark_eV": -7.8, "upper_mark_eV": -7.2}, "Ge 4s": {"electrons_per_atom": 1.6, "centre_eV": -8.48, "lower_mark_eV": -9.5, "upper_mark_eV": -4.6}, "Ge 4p": {"electrons_per_atom": 3.8, "centre_eV": -2.16, "lower_mark_eV": -5.2, "upper_mark_eV": -0.9}}, "states_at_the_fermi_level_per_eV_per_atom": 0.53, "mean_states_per_eV_per_atom_in_ranges_from_the_fermi_level": {"−1.5 to 0 eV": 0.55, "−0.3 to 0 eV": 0.42, "0 to 0.3 eV": 0.52, "0 to 1.5 eV": 0.4}, "shares_at_the_fermi_level_percent": {"La 5d": 42, "Ba 5d": 30, "Ge 4p": 9, "La 4f": 2, "the rest": 16}, "states_at_the_fermi_level_per_eV_per_atom_of_its_element": {"Ba 5d": 0.96, "La 5d": 1.33, "La 4f": 0.078, "Zn 3d": 0.008, "Ge 4s": 0.004, "Ge 4p": 0.14}}, "ground_state": {"method": "r²SCAN", "program": "our DFT code", "energy_above_hull_meV_per_atom": 5, "magnetic_order": "none"}, "notes_on_the_results": {"notes": ["Within 1.5 eV of the Fermi level the density of states, per eV and atom and averaged over about 0.1 eV, is highest (1.15) at −1.15 eV. It stays above half of that from −1.73 to −0.93 eV, which reaches beyond those 1.5 eV. Within 1.5 eV of the Fermi level it is lowest (0.14) at −0.65 eV."]}, "run_times": {"this_property": ["Our DFT code, r²SCAN single point with density of states, 2 runs (6 atoms, 400 k-points, 2,268-point k-mesh for the density of states): 14 to 15 s each on 16 vCPUs (AMD EPYC).", "Of these, the runs added for the analysis of the shells (methods run: r²SCAN) used 4.0 vCPU-minutes.", "Of these, the runs added for the analysis of the Fermi level (methods run: r²SCAN) used 3.7 vCPU-minutes.", "A calculation may also rest on runs that weren't added for it."]}}